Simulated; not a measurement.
{"formula": "Mg6RhCu5", "space_group": "Cmmm", "property": "optical response and colour of a metal", "method": {"name": "r²SCAN", "program": "dft", "known_error": "In our tests on 21 metals, its reflectance near 633 nm missed the measured one by 4 percentage points in the median, but by 19 to 28 in copper, TiN and AuAl₂, and in an earlier test by 38 in VN."}, "notes": ["The spectrum is that of independent particles, without local fields or spin–orbit coupling. The free electrons' damping isn't calculated, but taken as 0.1 eV. The transitions between bands are smeared by 0.1 eV, and their lifetimes, which would smooth peaks and dips, are left out.", "A reflectance is a flat surface's at normal incidence, and the colour is that of its mirror reflection in daylight. They and ε are means over polarisations. The film is free-standing and has that mean ε, and the sunlight is AM1.5G. The sphere is far smaller than the wavelength, and a value for a range is a mean over photon energy.", "r²SCAN puts the filled d bands of Cu too high, so any transitions from them begin too low, in a true metal by some tenths of an eV.", "The lowest plasmon is taken as the first energy at which ε₁ rises through zero with an ε₂ under 2, or under 5 if that zero is sharp. The strongest peak of energy loss can lie far higher. Over 8 eV ε₁ often grazes zero, so the plasmon can be many eV wide, and another zero could have counted. Its energy hasn't been tested against measurement."], "structure": {"cell": {"a": 4.419, "b": 13.287, "c": 6.17}, "sites": [["Mg", "4k", 0, 0, 0.2486], ["Mg", "8n", 0, 0.3349, 0.2478], ["Rh", "2b", 0.5, 0, 0], ["Cu", "2c", 0.5, 0, 0.5], ["Cu", "4i", 0, 0.1647, 0], ["Cu", "4j", 0, 0.1693, 0.5]], "relaxed_in": "r²SCAN", "starting_structure": "a calculated one from the Alexandria database"}, "values": {"unscreened_plasma_energy_of_free_electrons_eV": 6.87, "least_unscreened_plasma_energy_over_polarisations_eV": 6.71, "polarisation_of_plasmon_and_onset": "none, as they are those of the mean ε", "lowest_plasmon_eV": 13.94, "interband_onset_eV": null, "reflectance_percent": {"450 nm": 70, "550 nm": 72, "633 nm": 71, "650 nm": 71}, "permittivity_at_633_nm": {"ε1": -14, "ε2": 15}, "interband_ε2": {"0.5 eV": 92, "0.75 eV": 50, "1 eV": 22, "1.25 eV": 13, "1.5 eV": 11, "2 eV": 14, "3 eV": 6.9, "5 eV": 4.0}, "plasmonic_quality_−ε1/ε2_at_633_nm": 0.92, "colour_CIELAB": {"L*": 88, "a*": 0, "b*": 2, "C*": 2}, "sunlight_absorbed_by_an_opaque_piece_percent": 21, "daylight_through_a_10_nm_film_percent": 28, "width_of_hyperbolic_range_eV": 0.0, "absorption_of_a_small_sphere_in_water_um2_per_um3": {"400 to 700 nm": 18, "700 to 1350 nm": 2.8}, "mean_interband_ε2_from_800_to_2500_nm": 32}, "ground_state": {"method": "r²SCAN", "program": "dft", "energy_above_hull_meV_per_atom": 63, "magnetic_order": "none"}, "notes_on_the_results": {"notes": ["The free electrons' plasma energy is 6.87 eV (7.1 along a, 6.8 along b and 6.7 along c). With the transitions between bands, the lowest plasmon lies at 13.94 eV, where the mean ε₁ rises through zero and ε₂, with the free electrons' part, is 0.68.", "Up to 8 eV, the mean ε₂ of the transitions between bands has a local peak of 14 at 2.0 eV. It is already over 1 at 0.3 eV, the lowest energy that is looked at, so no onset is given. A clear window, in which it stays under 1 just above the plasmon, is looked for only where the plasmon lies under 5 eV.", "At 633 nm, depending on the polarisation, it reflects 71% along a, 73% along b and 70% along c, a contrast of 3 points.", "The absorption of a small sphere of it in water has no strong, clear peak between 0.5 and 5 eV, but rises to 132 μm² per μm³ by 5 eV. The sphere's plasmon needs ε₁ near −3.5 and a small ε₂."]}, "run_times": {"this_property": ["r²SCAN single point with independent-particle optics (12 atoms, 320 k-points, 80-point k-mesh for the optics, 150 bands, k·p interpolation between the k-points): 2.4 min on 4 vCPUs (AMD EPYC)."]}}